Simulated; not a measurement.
{"formula": "RaMnOsO6", "space_group": "C2", "property": "effective masses", "method": {"name": "r²SCAN+U without spin–orbit coupling or phonons, as the bare bands' conductivity masses, averaged over each edge's carriers at 300 K", "program": "The DFT code and BoltzTraP2 26.3.1"}, "notes": ["A carrier's mass is the harmonic mean over directions.", "The distance to the next band is the least at one k-point, among the states within 0.1 eV of the edge.", "Spin–orbit coupling on its heavy atoms can change the masses markedly.", "The moments are held in their order, which a real crystal may have lost at 300 K. Another order, even of nearly the same energy, can halve or double a heavy mass.", "Values are capped at 50 mₑ. A heavier mass is only rough, and the interpolation's noise can make it far too light.", "These masses can depend strongly on the U, and with the same U two codes differed by a quarter in one of our tests. Real carriers in such a crystal may hop as small polarons, which are left out.", "The remaining notes are on the crystal's structure and ground state.", "Nearly all the compounds of Ra from which the hull is built are copies of like elements' compounds, so a missing competing phase is likelier than usual.", "The magnetic orders were compared without spin–orbit coupling, which is strong on Os, and can change which is lowest.", "r²SCAN+U can choose the wrong magnetic order, or give one to a crystal that really has none."], "caution": "Some of these results are doubtful; see the notes after them.", "structure": {"cell": {"a": 5.2, "b": 8.799, "c": 5.881, "beta": 91.26}, "sites": [["Ra", "2a", 0, 0, 0], ["Mn", "2b", 0, 0.6713, 0.5], ["Os", "2b", 0, 0.332, 0.5], ["O", "4c", 0.1108, 0.5048, 0.6788], ["O", "4c", 0.1949, 0.8077, 0.6817], ["O", "4c", 0.2036, 0.203, 0.6843]], "relaxed_in": "r²SCAN+U (U = 1.7 eV on Mn)", "starting_structure": "a guess, made by putting other elements into another crystal's structure, with its cell estimated from like compounds, by learned potentials and a fit to DFT's volumes"}, "values": {"electron_mass_mₑ": 4.3, "electron_masses_by_direction_mₑ": {"normal to the bc plane": 2.2, "along b": 4.6, "along c": 32}, "electron_density_of_states_mass_mₑ": 7.0, "effective_density_of_conduction_states_at_300_K_per_cm3": 4.7e+20, "distance_to_the_next_conduction_band_of_its_spin_eV": 0.22, "hole_mass_mₑ": 6.6, "hole_masses_by_direction_mₑ": {"along a": 2.5, "along b": 23, "along c": "over 50"}, "hole_density_of_states_mass_mₑ": 10, "effective_density_of_valence_states_at_300_K_per_cm3": 7.9e+20, "distance_to_the_next_valence_band_of_its_spin_eV": 0.37}, "ground_state": {"method": "r²SCAN+U", "program": "dft", "energy_above_hull_meV_per_atom": 0, "magnetic_order": "antiferromagnetic", "kind_of_order_is_decided_in_this_method": false}, "notes_on_the_results": {"notes": ["Holes: 2.45 mₑ along a, 23.4 along b and 230 along c, with a harmonic mean of 6.59. Their density-of-states mass, with all bands and valleys, is 9.97 mₑ. At the edge's own wavevector, the next band of its spin lies 0.67 eV lower. Among the states within 0.1 eV of the edge, that vertical distance falls to about 0.37 eV.", "The gap of these bands, 0.42 eV, is well under HSE06's, 1.58, but HSE06 can overstate the gaps of such compounds, so either may be the nearer.", "The real crystal may be a metal, without these band edges.", "The magnetic cell is twice as large as the crystal's primitive cell. That folds the bands, so the next band can be the same one, brought from another wavevector.", "The remaining notes are on the crystal's structure and ground state.", "The crystal's relaxation began in space group P1 with 9 atoms in the primitive cell, and ended within 0.03 Å of the higher symmetry of space group C2.", "The magnetic order is undecided, since the lowest states are too close to rank with confidence.", "The gap depends on the order: in r²SCAN+U and on the same k-points, another state, with a net moment of 1.0 μB per formula unit, has a gap that is 0.13 eV narrower.", "The crystal has moments on Os, which has no U, and in our tests on such compounds the gap in r²SCAN+U was typically a third of HSE06's."], "on_the_method": {"known_error": "We have no test on magnets or on bands as narrow as its electrons' and holes', whose masses depend strongly on the functional and the U, and whose real carriers often hop as small polarons."}}, "run_times": {"this_property": ["r²SCAN+U single point with band energies, 6 runs (18 atoms, 168 k-points, spin-polarised): from 1.7 min (bands at 98 k-points) to 4.5 min (bands at 313 k-points) on 16 vCPUs, summing to 20 min.", "BoltzTraP2, band interpolation and Boltzmann transport (18 atoms, 8 bands, 625 irreducible k-points): 12 s on 4 vCPUs (AMD EPYC).", "Together these used 5.4 vCPU-hours."]}}